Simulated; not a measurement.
{"formula": "V6MoCr5", "space_group": "Cmmm", "property": "relaxed structure and formation energy", "method": {"name": "r²SCAN", "program": "dft", "known_error": "On magnetic metals in our tests, it missed measured formation enthalpies by 0.08 eV per atom and volumes by 2% on average. Its competing phases and elements may have used any of our builds. Put on one zero, their energies agreed within 0.13 meV per atom in nine of ten, but about one magnetic run in fifty ended in another state."}, "notes": ["A learned potential took the relaxation's first steps, and DFT finished it. No distortion of lower symmetry was looked for, except any that an order of spins or orbitals brings, so the crystal may be unstable against one.", "The hull is built from a list of measured and predicted phases of these elements, in the same method. Most of those were relaxed by a learned potential and then loosely by DFT, which in a few left the potential's cell as it was.", "In our tests the cohesive energies of 22 transition metals missed by 0.4 eV per atom on average, and a compound carries its elements' errors in proportion.", "The states at the Fermi level are averaged over about 0.1 eV.", "A label such as V1 counts that element's sites, in the structure's order.", "The formation energy is relative to bcc V, bcc Mo and antiferromagnetic bcc Cr.", "Our list of phases has no other structure of this formula, so none was compared.", "r²SCAN puts the magnetic metals Cr, Fe and Co too low in energy beside many of their compounds, so one that has been made can seem unstable, most of all where that element is among its competing phases. In our tests, the formation energies of CoSb, Co₂P, Zr₂Co, HfCo₂, FeGe, FeSi and Cr₃Si lay about 0.1 to 0.2 eV per atom above measured ones, but those of Pt's alloys with Cr or Fe (CrPt₃, FePt, FePt₃ and Fe₃Pt) lay about as far below.", "r²SCAN can give a metal moments that are too large, or that the real one lacks, and can choose the wrong order."], "structure": {"cell": {"a": 4.188, "b": 12.595, "c": 5.929}, "sites": [["V", "4k", 0, 0, 0.2543], ["V", "8n", 0, 0.3321, 0.2529], ["Mo", "2b", 0.5, 0, 0], ["Cr", "2c", 0.5, 0, 0.5], ["Cr", "4i", 0, 0.1702, 0], ["Cr", "4j", 0, 0.167, 0.5]], "relaxed_in": "r²SCAN", "before_relaxation": {"source": "a calculated one from the Alexandria database", "space_group": "Cmmm", "cell": {"a": 4.16, "b": 12.48, "c": 5.901}, "sites": [["V", "4k", 0, 0, 0.2559], ["V", "8n", 0, 0.3307, 0.2532], ["Mo", "2b", 0.5, 0, 0], ["Cr", "2c", 0.5, 0, 0.5], ["Cr", "4i", 0, 0.1696, 0], ["Cr", "4j", 0, 0.1669, 0.5]]}}, "values": {"formation_energy_eV_per_atom": 0.022, "energy_above_hull_meV_per_atom": 56, "cohesive_energy_eV_per_atom": 4.24, "band_gap_eV": 0.0, "states_at_fermi_level_per_eV_per_atom": 1.04, "unenhanced_sommerfeld_coefficient_mJ_per_K2_per_mol_of_atoms": 2.45, "density_g_per_cm3": 7.03, "volume_Å3_per_atom": 13.03, "magnetic_order": "ferrimagnetic", "kind_of_order_is_decided_in_this_method": true, "net_moment_μB_per_formula_unit": 3.48, "dimensions_of_bonding": 3, "is_polar": false, "nearest_neighbours_Å": {"V–Cr": 2.53, "V–Mo": 2.58}, "neighbours": {"V1": "6 Cr (2 at 2.55, 2 at 2.56 and 2 at 2.62 Å), 2 Mo at 2.58 Å and 6 V (1 at 2.91, 4 at 2.98 and 1 at 3.02 Å)", "V2": "7 Cr at 2.53 to 2.58 Å, 1 Mo at 2.59 Å and 6 V at 2.93 to 3.00 Å", "Mo": "8 V (4 at 2.58 and 4 at 2.59 Å) and 6 Cr (2 at 2.96 and 4 at 3.00 Å)", "Cr1": "8 V (4 at 2.55 and 4 at 2.57 Å), 2 Mo at 2.96 Å and 4 Cr at 2.97 Å", "Cr2": "8 V (2 at 2.53, 4 at 2.58 and 2 at 2.62 Å), 4 Cr (2 at 2.90 and 2 at 2.96 Å) and 2 Mo at 3.00 Å", "Cr3": "8 V (2 at 2.54 and 6 at 2.56 Å) and 6 Cr (4 at 2.96 and 2 at 2.97 Å)"}, "lowest_mixture_of_other_formulas": [{"formula": "V14Mo", "space_group": "P-1", "share_of_atoms": 0.45, "formation_energy_eV_per_atom": -0.04, "structure_is_from": "our own calculations"}, {"formula": "Cr", "share_of_atoms": 0.417}, {"formula": "V3Mo2", "space_group": "R-3m", "share_of_atoms": 0.133, "formation_energy_eV_per_atom": -0.121, "structure_is_by_analogy": true}], "energy_above_that_mixture_meV_per_atom": 56}, "run_times": {"relaxation_and_ground_state": ["The learned potential PET-OMat, first guess at the structure, which DFT may not use (12 atoms): 8 s on 4 vCPUs (AMD EPYC).", "r²SCAN single point, 2 runs (12 atoms, spin-polarised): 49 s (72 k-points) and 68 s (200 k-points, light settings) on 4 vCPUs (AMD EPYC).", "r²SCAN relaxation, 10 runs: from 15 s (12 atoms, 270 k-points, 8 steps) to 63 s (24 atoms, 150 k-points, spin-polarised, 9 steps) on 16 vCPUs (AMD EPYC), summing to 5.7 min.", "r²SCAN single point, 54 runs (12 atoms, light settings): from 8 s (192 k-points) to 61 s (192 k-points, spin-polarised) on 4 vCPUs (AMD EPYC), summing to 28 min.", "r²SCAN single point, 43 runs (spin-polarised): from 8 s to 38 s (both of those: 12 atoms, 192 k-points, light settings) on 16 vCPUs, summing to 12 min.", "r²SCAN single point with band energies (12 atoms, 560 k-points, bands at 244 k-points, spin-polarised): 35 s on 16 vCPUs (AMD EPYC).", "Together these used 7.0 vCPU-hours."]}}